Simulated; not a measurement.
{"formula": "Ba3In2P4", "space_group": "C2/c", "property": "doping limits", "method": {"name": "r²SCAN+rVV10 supercells of the charged native defects, at one k-point, corrected for their size, and set against HSE06's band edges", "program": "VASP 6.6.1, with our DFT code for the band edges and the permittivity, and pydefect 0.10.1 for the correction", "known_error": "Where two crystals' limits differed by 0.75 eV or more, the one with the lower value had reached the higher measured carrier density in 26 of 26 p-type pairs, mostly against three oxides, and 36 of 47 n-type ones, and in wide gaps the limits can be too hopeful by 0.7 eV or more."}, "notes": ["The limits are from vacancies of Ba, In and P; interstitial Ba, In and P; the antisites P on Ba, P on In, Ba on P, In on Ba, Ba on In and In on P. Net charges are in brackets, with any spin. With its electrons paired, each is taken at its usual charges, or, if it has none, at growing charges of both signs, up to one that is too great for it, and beyond 4 only as far as its ions' full charges lead. Unpaired electrons are tried where one of those states has a level for them. A listed state needn't be the defect's stable one anywhere in the gap, and at a high charge may include carriers that the host traps beside it. The supercell has 54 atoms, and its images lie 10.9 Å apart. There, at one mean-value k-point, away from Γ, VASP relaxed 106 defect structures with PBEsol, and then, with r²SCAN+rVV10, each defect's best at each charge that it held. A relaxation stops, often at its first step in the second functional, once it is predicted to gain under 4 meV more in the first or 8 meV in the second, and that gain is counted. One that runs out of steps may have up to 50 meV left. The size correction (after Kumagai and Oba) uses a static permittivity of 16 to 21 by axis.", "A limit is the Fermi level at which the first of these native defects costs nothing, and says nothing of whether a dopant dissolves or is shallow.", "The remaining notes are on the crystal's structure and ground state.", "The gap in r²SCAN+rVV10 is typically 20 to 30% too narrow, by our tests."], "caution": "The crystal's structure or ground state is in some doubt; see the notes after the results.", "values": {"host_band_gap_eV": 1.82, "p_type_limit_above_valence_band_eV": 0.01, "n_type_limit_below_conduction_band_eV": 0.12, "growth_for_these_limits": "the best for each doping"}, "structure": {"cell": {"a": 14.012, "b": 10.871, "c": 7.07, "beta": 90.14}, "sites": [["Ba", "4e", 0, 0.0989, 0.25], ["Ba", "8f", 0.1225, 0.3705, 0.5438], ["In", "8f", 0.2037, 0.1224, 0.9158], ["P", "8f", 0.1162, 0.3253, 0.027], ["P", "8f", 0.1581, 0.0854, 0.568]], "relaxed_in": "r²SCAN+rVV10", "starting_structure": "a calculated one from the Materials Project"}, "ground_state": {"method": "r²SCAN+rVV10", "program": "our DFT code", "energy_above_hull_meV_per_atom": 0, "magnetic_order": "none"}, "notes_on_the_results": {"notes": ["Aligned by the mean electrostatic potential, HSE06's valence-band top lies 0.22 eV below r²SCAN+rVV10's, and its conduction-band bottom 0.18 eV above r²SCAN+rVV10's, whose gap is 1.42 eV with the supercell's settings. The chemical potentials are bounded by the crystal's competing phases, calculated in our DFT code with r²SCAN+rVV10 at 0 K. Any lower form of its own formula is ignored.", "p-type limit: 0.01 eV, counted from the valence-band top into the gap. With the Fermi level there, interstitial In (3+) costs nothing. By HSE06's edges that is too near the edge to tell whether p-type doping is hindered. This is in the growth that favours p-type doping most, with chemical potentials, counted from the elements at 0 K, of −1.91 eV for Ba, −0.47 eV for In and −0.64 eV for P, in equilibrium with solid Ba₃P₄ from the Materials Project and solid Ba₃InP₃ (structure by analogy).", "In that growth, with the Fermi level at the valence-band top, the formation energies, in the order in which the donors would pin it, are −0.02 eV for interstitial In (3+), 0.24 eV for P on In (2+), 0.51 eV for the P vacancy (3+), 0.54 eV for the P vacancy (2+, spin 1/2), 0.65 eV for interstitial In (2+, spin 1/2), 1.34 eV for interstitial P (4+, spin 1/2), 1.01 eV for interstitial P (3+), 1.80 eV for Ba on P (5+), 1.46 eV for Ba on P (4+, spin 1/2), 0.75 eV for interstitial P (2+, spin 1/2), 1.35 eV for Ba on P (3+), 0.58 eV for the P vacancy (+), 1.42 eV for interstitial Ba (2+), 0.71 eV for interstitial P (+), 0.89 eV for P on In (+, spin 1/2), 3.00 eV for P on Ba (3+), 1.01 eV for In on Ba (+), 2.47 eV for Ba on P (2+, spin 1/2), 1.31 eV for interstitial In (+), 2.78 eV for P on Ba (2+, spin 1/2), 2.11 eV for P on Ba (+), 2.54 eV for interstitial Ba (+, spin 1/2) and 3.07 eV for Ba on P (+). Where a defect costs more at a greater charge, by these energies it never takes that charge with the Fermi level in the gap. Interstitial In (3+) has 4 P at 2.60 to 2.67 Å.", "n-type limit: 0.12 eV, counted from the conduction-band bottom into the gap. With the Fermi level there, the Ba vacancy (2−) and the In vacancy (3−) cost nothing. By HSE06's edges that is too near the edge to tell whether n-type doping is hindered. This is in the growth that favours n-type doping most, with chemical potentials, counted from the elements at 0 K, of −1.86 eV for Ba, −0.25 eV for In and −0.79 eV for P, in equilibrium with solid BaInP from Alexandria. The limit depends on how stable solid BaInP really is, for which only a predicted structure was used.", "In that growth, with the Fermi level at the conduction-band bottom, the formation energies, in the order in which the acceptors would pin it, are −0.23 eV for the Ba vacancy (2−), −0.35 eV for the In vacancy (3−), 0.52 eV for P on Ba (3−), 0.28 eV for In on Ba (−), 0.36 eV for interstitial P (−), 1.82 eV for P on Ba (5−), 0.79 eV for the In vacancy (2−, spin 1/2), 0.83 eV for In on P (2−), 1.46 eV for interstitial P (3−), 0.60 eV for the P vacancy (−), 1.32 eV for P on Ba (2−, spin 1/2), 1.09 eV for In on P (−, spin 1/2), 1.19 eV for Ba on In (−), 1.71 eV for P on Ba (−), 5.17 eV for Ba on P (3−), 4.35 eV for Ba on P (2−, spin 1/2) and 4.62 eV for Ba on P (−). Where a defect costs more at a greater charge, by these energies it never takes that charge with the Fermi level in the gap. Around the Ba vacancy (2−), its 6 nearest P (at first 3.16 to 3.35 Å away) move about 0.1 Å outwards, and its 2 nearest In (at first 3.72 Å away) move about 0.1 Å inwards.", "The P vacancy (3−), the P vacancy (2−), interstitial P (2−) and P on Ba (4−) are left out, since each doesn't hold that charge here, and gives electrons to the conduction band or to distant atoms. Whether a defect holds a charge was tested only in PBEsol or r²SCAN, so a state that is left out might be held with the Fermi level between r²SCAN's band edge and HSE06's. The n-type limit lies beyond r²SCAN's own band edge, so such a state could pin the Fermi level sooner. A hole or an electron in a wide orbital that is made of a band's own states is taken to move with that band's edge from r²SCAN to HSE06. The formation energies above include that change, which is 0.35 eV for Ba on P (−), 0.70 eV for Ba on P (3−) and 0.18 eV for Ba on P (2−, spin 1/2).", "The remaining notes are on the crystal's structure and ground state.", "Learned potentials relaxed some other structures of this formula and put them higher, and DFT didn't calculate them, so one may still be lower."]}, "run_times": {"this_property": ["Our DFT code, r²SCAN single point (18 atoms, 24 k-points): 9 s on 4 vCPUs (AMD EPYC).", "Our DFT code, r²SCAN single point (18 atoms, 90 k-points): 9 s on 16 vCPUs (AMD EPYC).", "Our DFT code, r²SCAN single point with band energies, 3 runs (18 atoms, 24 k-points): from 9 s (bands at 15 k-points) to 17 s (bands at 58 k-points) on 16 vCPUs (AMD EPYC), summing to 36 s.", "Our DFT code, HSE06 single point with band energies (18 atoms, 30 k-points, bands at 3 k-points): 4.6 min on 32 vCPUs (AMD EPYC).", "Our DFT code, r²SCAN single point with band energies (18 atoms, 36 k-points, bands at 4 k-points): 23 s on 4 vCPUs (AMD EPYC).", "Our DFT code, r²SCAN DFPT Γ-point phonons, permittivity and Born charges with their ground state (18 atoms, 30 k-points, further k-points of its own for the field's response): 2.4 min on 16 vCPUs (AMD EPYC).", "pydefect, finite-size charge corrections, 146 runs: 2 to 4 s each on 4 vCPUs, summing to 5.3 min.", "Its runs, timed or not, include those on the perfect crystal, and any on an element, but not those behind its hull of competing phases."]}}